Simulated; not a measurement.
{"formula": "MgCu4Zn8", "space_group": "I4/m", "property": "Bader charges", "method": {"name": "r²SCAN, with Bader's analysis of the density", "program": "our DFT code", "known_error": "In our tests on over 100 crystals, our DFT code's and VASP's mean charges of an element differed by 0.01 e in the median, and by about 0.3 e at most, in perchlorates, where our DFT code's match a calculation with all the electrons."}, "notes": ["A Bader charge is not an oxidation state: in a salt it's usually smaller, and in an alloy it also counts how the atoms share the space.", "Our own script averages the atoms' charges, and gives any maximum of the density on a bond between two like atoms of a non-metal or metalloid to those atoms.", "Electrons between the atoms, as in an electride, count as an atom's unless the density has a maximum there."], "caution": "The crystal's structure or ground state is in some doubt; see the notes after the results.", "values": {"mean_charges_e": {"Mg": 1.57, "Cu": -0.48, "Zn": 0.04}, "mean_basin_volumes_Å3": {"Mg": 5.7, "Cu": 15.1, "Zn": 13.6}}, "structure": {"cell": {"a": 10.977, "c": 2.901}, "sites": [["Mg", "2a", 0, 0, 0], ["Cu", "8h", 0.2888, 0.4704, 0], ["Zn", "8h", 0.0914, 0.6104, 0], ["Zn", "8h", 0.1574, 0.2087, 0]], "relaxed_in": "r²SCAN", "starting_structure": "a calculated one from the Alexandria database"}, "ground_state": {"method": "r²SCAN", "program": "our DFT code", "energy_above_hull_meV_per_atom": 67, "magnetic_order": "none"}, "notes_on_the_results": {"notes": ["The remaining notes are on the crystal's structure and ground state.", "The crystal's relaxation moved far from the starting structure.", "Another structure of this formula, one from Alexandria in space group I4/mmm, lies 45 meV per atom below the crystal."]}, "run_times": {"this_property": ["Our DFT code, r²SCAN single point with Bader charges (13 atoms, 625 k-points): 22 s on 16 vCPUs (Intel Xeon)."]}}